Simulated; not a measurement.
{"conductor": "Mo (bcc)", "boundary": "Σ19 (116)[1-10] symmetric tilt boundary", "disorientation_deg": 26.5, "series": ["The resistance of grain boundaries in Mo (bcc): symmetric tilt about [1-10]", "The resistance of the Σ19 (116)[1-10] symmetric tilt boundary in cubic conductors"], "method": "Landauer transmission at zero bias between two semi-infinite perfect crystals, from plane-wave PAW DFT in our DFT code, in r²SCAN, PBEsol and LAK (the meta-GGA of Lebeda, Aschebrock and Kümmel), all on one structure. The junction's potential comes from a slab of 97 atoms, with about 15 Å or more of each crystal, k-points that span 38 Å or more, a Gaussian smearing of 0.1 eV and no search for lower electronic states. The program then solved that slab again with Fermi–Dirac occupations at 300 K, on k-points that it chose for an error of 1% in the resistance (154 inequivalent ones in r²SCAN, where the table of runs counts the first run's). Each crystal's potential comes from a bulk run of its own. The plane waves fade out smoothly around 450 eV in r²SCAN, 300 eV in PBEsol and 570 eV in LAK. The conductance per area, G, is averaged over the electrons' energies at 300 K, with the atoms at rest, and is summed over 540 inequivalent k-points in r²SCAN, which the program refined. With G₁ and G₂ the perfect crystals' ballistic conductances, the specific resistance is 1/G − (1/G₁ + 1/G₂)/2, a formula that takes the arriving electrons' directions to be randomised. 1 fΩ m² is 10⁻¹⁵ Ω m².", "structure_found_by": "The clean boundary is flat, ordered and at 0 K. 2,052 trials on interatomic potentials, ranked by the learned potential PET-MAD, proposed its forms. r²SCAN relaxed the best in a periodic bicrystal, whose boundaries are about 14 Å apart, and this is the lowest that ended soundly, or the simplest that ties with it. It was then set between two perfect crystals at r²SCAN's lattice, which were held at the offset of that bicrystal's grains, and r²SCAN relaxed the 20 Å between them again, in a slab with about 7 Å or more of each.", "tests": "On 15 ordered grain boundaries in 11 conductors, 25 Å of each crystal in the slab changed the resistance by at most 0.5%. Relaxing a region about 10 Å thicker around each of those boundaries changed its resistance by at most 2%. As a second code, SIESTA with TBtrans repeated 200 of our smaller ordered boundaries in PBEsol, on the same structures and by the same formula. Of those, 95 had a guest, and 183 were drawn at random. It gave no result on 2 more. Our DFT code's whole resistance differed from SIESTA's by a median 1.3%, and by at most 20%.", "lab_check": "This method missed its lab check. As a share of what measured polycrystals show for each boundary crossed, which is itself uncertain by up to twofold, the median resistance of clean coincidence boundaries was about 90% in Al, 20% in Cu and 20% in Ni. Against less certain measurements it was about 50% in Au and 80% in Mo. Aluminium's coherent twin resisted 9 times as much as in its one measurement, in each of two programs. Earlier studies by this method missed too, as real boundaries in bulk metals resisted more than the calculated ones.", "results": {"r²SCAN": {"specific_resistance_fOhm_m2": 0.856, "conductance_per_fOhm_m2": 0.6013, "perfect_crystal's_ballistic_conductance_per_fOhm_m2": 1.24, "percent_of_channels_reflected": 51.4, "program's_estimate_of_the_k_sum's_error_in_the_conductance_percent": 0.7}, "PBEsol": {"specific_resistance_fOhm_m2": 0.824, "conductance_per_fOhm_m2": 0.6217, "perfect_crystal's_ballistic_conductance_per_fOhm_m2": 1.27, "percent_of_channels_reflected": 51.2, "program's_estimate_of_the_k_sum's_error_in_the_conductance_percent": 0.7}, "LAK": {"specific_resistance_fOhm_m2": 0.902, "conductance_per_fOhm_m2": 0.575, "perfect_crystal's_ballistic_conductance_per_fOhm_m2": 1.19, "percent_of_channels_reflected": 51.8, "program's_estimate_of_the_k_sum's_error_in_the_conductance_percent": 0.7}}, "range_across_methods_as_percent_of_their_mean": 9.0, "resistivity_that_one_such_boundary_across_a_line_every_10_nm_would_add_uOhm_cm": {"r²SCAN": 8.56, "PBEsol": 8.24, "LAK": 9.02}, "copper_calculated_likewise": {"boundary": "Σ5 (210)[001] symmetric tilt boundary", "specific_resistance_fOhm_m2": {"r²SCAN": 0.142, "PBEsol": 0.14, "LAK": 0.146}, "this_boundary's_over_that": {"r²SCAN": 6.0, "PBEsol": 5.9, "LAK": 6.2}}, "the_boundary": {"about": "In r²SCAN, for the clean boundary in the periodic bicrystal. A bond joins atoms within 3.8 Å. An atom is disturbed if its neighbours lie, as a root mean square, over a tenth of the shortest bond from their places in either grain.", "lattice_constants_A": [3.151, 3.151, 3.151], "energy_J_m2": 2.155, "excess_volume_A3_per_A2": 0.3, "repeat's_area_A2": 30.6, "the_boundary's_plane_is": "no mirror or glide plane", "disturbed_atoms_per_nm2": 32.7, "net_bonds_missing_per_nm2": 13.1, "shortest_distances_A": {"bicrystal": {"Mo–Mo": 2.55}, "bulk": {"Mo–Mo": 2.73}}}, "its_electrons": {"method": "r²SCAN", "percent_reflected_at_0.15_eV_below_the_Fermi_level_at_it_and_0.15_eV_above": [50, 51, 53], "least_and_most_Bader_charge_e": {"between_the_crystals": {"Mo": [-0.22, 0.13]}, "in_the_lower_crystal": {"Mo": 0.0}}}, "structure": {"repeat_in_the_plane_A": [[4.4559, 0.0, 0.0], [0.0, 6.867, 0.0]], "lower_crystal": {"fills_the_heights_below_A": 4.002, "vectors_A": [[-4.4559, 0.0, 0.0], [0.0, -6.867, 0.0], [2.2279, 2.1685, 0.5111]], "atoms_A": [["Mo", 3.342, 3.557, 6.813]]}, "atoms_between_A": [["Mo", 1.114, 6.451, 4.257], ["Mo", 3.342, 1.754, 4.769], ["Mo", 1.114, 3.922, 5.279], ["Mo", 3.342, 6.092, 5.793], ["Mo", 1.114, 1.391, 6.3], ["Mo", 3.342, 3.553, 6.821], ["Mo", 1.114, 5.729, 7.312], ["Mo", 3.342, 1.018, 7.855], ["Mo", 1.114, 3.192, 8.35], ["Mo", 3.342, 5.365, 8.846], ["Mo", 1.114, 0.667, 9.379], ["Mo", 3.342, 2.828, 9.9], ["Mo", 1.114, 5.032, 10.328], ["Mo", 3.342, 0.307, 10.955], ["Mo", 1.114, 2.44, 11.423], ["Mo", 3.342, 4.681, 11.83], ["Mo", 1.114, 6.841, 12.5], ["Mo", 3.342, 2.024, 13.035], ["Mo", 1.114, 4.322, 13.205], ["Mo", 3.342, 4.06, 14.591], ["Mo", 1.114, 1.884, 14.605], ["Mo", 3.342, 6.624, 15.124], ["Mo", 1.114, 4.419, 15.966], ["Mo", 3.342, 2.167, 16.301], ["Mo", 1.114, 0.061, 16.729], ["Mo", 3.342, 4.783, 17.419], ["Mo", 1.114, 2.568, 17.831], ["Mo", 3.342, 0.417, 18.322], ["Mo", 1.114, 5.126, 18.899], ["Mo", 3.342, 2.941, 19.379], ["Mo", 1.114, 0.772, 19.858], ["Mo", 3.342, 5.482, 20.415], ["Mo", 1.114, 3.304, 20.902], ["Mo", 3.342, 1.14, 21.419], ["Mo", 1.114, 5.842, 21.938], ["Mo", 3.342, 3.671, 22.445], ["Mo", 1.114, 1.502, 22.95], ["Mo", 3.342, 6.206, 23.47], ["Mo", 1.114, 4.031, 23.975]], "upper_crystal": {"fills_the_heights_above_A": 24.234, "vectors_A": [[4.4559, 0.0, 0.0], [0.0, 6.867, 0.0], [-2.2279, -2.1685, 0.5111]], "atoms_A": [["Mo", 1.114, 3.31, 20.911]]}}, "run_times": ["r²SCAN relaxation between two leads, in our DFT code (67 atoms): 13 s on one H200.", "r²SCAN transmission in our DFT code (97 atoms): 207 s on one H200.", "PBEsol transmission in our DFT code (97 atoms): 133 s on one H200.", "LAK transmission in our DFT code (97 atoms): 307 s on one H200."]}